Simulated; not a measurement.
{"formula": "CuNbS3", "space_group": "Pnma", "property": "point defect", "of": {"defect": "Nb vacancy"}, "method": {"name": "HSE06 supercell at one k-point, with the atoms held where r²SCAN left them after a search in PBEsol, and corrected for its size", "program": "VASP 6.6.1, with our DFT code for the band gap and the permittivities, and pydefect 0.10.1 for the correction"}, "notes": ["Charges from +1 to −5 were calculated, in a supercell of 60 atoms whose images lie 9.5 Å apart. There, at one mean-value k-point, away from Γ, VASP relaxed 57 defect structures with PBEsol, and then, with r²SCAN, the best at each charge that the defect held. A relaxation stops, often at its first step in the second functional, once it is predicted to gain under 4 meV more in the first or 8 meV in the second, and that gain is counted. One that runs out of steps may have up to 50 meV left. The size correction (after Kumagai and Oba) uses a static permittivity of 9 to 55 by axis, from our DFT code's perturbation theory with r²SCAN. That functional gives this crystal a direct gap of only 0.54 eV, so the permittivity is a rough one, from a coarse k-mesh that avoids the points of high symmetry.", "At a charge of −3 or above, the vacancy's holes can bond the anions around it in many ways. So further starting structures brought those anions together, or moved one towards the empty site. The most promising new structures, if any, were also relaxed in r²SCAN, and count where it finds them clearly lower. A still lower one isn't ruled out.", "The remaining notes are on the crystal's structure and ground state.", "r²SCAN puts Cu's and Ag's filled d levels too high, so such a compound's gap is typically 0.6 to 1.1 eV too narrow, and can close."], "caution": "Some of these results are doubtful; see the notes after them.", "structure": {"cell": {"a": 9.542, "b": 3.512, "c": 11.926}, "sites": [["Cu", "4c", 0.2287, 0.25, 0.2132], ["Nb", "4c", 0.3944, 0.25, 0.8657], ["S", "4c", 0.277, 0.25, 0.3988], ["S", "4c", 0.4182, 0.25, 0.0986], ["S", "4c", 0.4157, 0.25, 0.6748]], "relaxed_in": "r²SCAN", "starting_structure": "a calculated one from the Open Quantum Materials Database"}, "values": {"host_band_gap_eV": 1.01, "stable_charges": [1, -1], "transition_levels": [{"charges": "+1/-1", "above_valence_band_eV": 0.67, "below_conduction_band_eV": 0.35}]}, "ground_state": {"method": "r²SCAN", "program": "our DFT code", "energy_above_hull_meV_per_atom": 0, "magnetic_order": "none"}, "notes_on_the_results": {"notes": ["VASP then ran HSE06 on four of the defect's structures and on the perfect cell, with the atoms held. Those are the states that were stable in r²SCAN or might become so, and the hybrid hasn't tested any other charge. The valence-band top is the perfect cell's highest level, moved by r²SCAN's step from its k-point to the true top, and the gap of 1.0 eV is HSE06's by our DFT code.", "As the Fermi level rises through the gap, the defect's charge goes from +1 to −1. (+1/−1) lies 0.67 eV above the valence-band top and 0.35 eV below the conduction-band bottom. It takes more than one electron at once (negative U), and there the charge 0 lies 0.29 eV higher by a hydrogen-like estimate.", "Counting from the valence-band top, the study from r²SCAN's energies, in the same gap, has (+1/−1) at 0.61 eV.", "At a charge of −1, one S atom nearby moves 2.2 Å, into the empty site, and then has 4 S at 2.24 to 2.53 Å. At a charge of +1, one S atom nearby moves 3.0 Å, into the empty site, and then has 3 S at 2.11 to 2.19 Å.", "At a charge of −1 and +1 it has in effect become S on Nb's site beside a vacancy of S. No barrier to that change was calculated, so a plain vacancy may persist, with other levels. Only the nearest neighbours are listed, so longer bonds may be left out."], "on_the_method": {"known_error": "This sort of defect wasn't checked systematically, but donors' levels deeper than 0.1 eV were 0.3 eV from measured ones on average, and anion vacancies' 0.5 eV."}}, "run_times": {"this_property": ["Our DFT code, r²SCAN single point (20 atoms, 24 k-points): 18 s on 4 vCPUs (Intel Xeon).", "Our DFT code, HSE06 single point with band energies (20 atoms, 48 k-points, bands at 3 k-points): 2.5 min on 32 vCPUs (Intel Xeon).", "Our DFT code, r²SCAN single point with band energies (20 atoms, 48 k-points, bands at 4 k-points): 21 s on 4 vCPUs (Intel Xeon).", "Our DFT code, r²SCAN DFPT permittivity and Born charges with their ground state (20 atoms, 24 k-points): 5.8 min on 16 vCPUs (Intel Xeon).", "Our DFT code, r²SCAN DFPT Γ-point phonons with their ground state (20 atoms, 24 k-points): 45 min on 16 vCPUs (Intel Xeon).", "pydefect, finite-size charge corrections, 68 runs: 2 to 4 s each on 4 vCPUs, summing to 2.6 min.", "Its runs, timed or not, include those on the perfect crystal, and the semilocal search for the defect's structures."]}}